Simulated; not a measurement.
{"formula": "LaAu4Ge2", "space_group": "Cmmm", "property": "Mössbauer parameters", "of": {"nucleus": "197Au"}, "method": {"name": "r²SCAN", "program": "dft", "known_error": "Those of linear gold(I) were 11 to 38% too small, and those of square-planar gold(III) up to 1.9 mm/s off, most of all where the measured one is near zero."}, "notes": ["Spin–orbit coupling is left out, which can move the gradients at and beside Au. In our tests it moved some heavy elements' by next to nothing, and Bi's in Bi₂Se₃ by over half.", "Where the asymmetry is near 1, the signs and Vzz's axis say little."], "structure": {"cell": {"a": 4.5, "b": 13.901, "c": 4.494}, "sites": [["La", "2a", 0, 0, 0], ["Au", "4i", 0, 0.3187, 0], ["Au", "4j", 0, 0.178, 0.5], ["Ge", "4j", 0, 0.4098, 0.5]], "relaxed_in": "r²SCAN", "starting_structure": "a calculated one from the Alexandria database"}, "values": {"sites": {"Au1": {"isomer_shift_mm_per_s": null, "quadrupole_splitting_mm_per_s": 0.76, "Vzz_1e21_V_per_m2": 7.17, "asymmetry": 0.1, "Vzz_axis": "along a"}, "Au2": {"isomer_shift_mm_per_s": null, "quadrupole_splitting_mm_per_s": -0.66, "Vzz_1e21_V_per_m2": -5.44, "asymmetry": 0.97, "Vzz_axis": "along a"}}}, "ground_state": {"method": "r²SCAN", "program": "dft", "energy_above_hull_meV_per_atom": 13, "magnetic_order": "none"}, "notes_on_the_results": {"notes": ["The parameters are for atoms at rest. Velocities are for the γ ray of 77.3 keV. The splitting has the sign of eQVzz, for the ground level's tabulated quadrupole moment Q of +547 mb (Stone, IAEA, INDC(NDS)-0833, 2021). A site's number counts its element's sites in the structure's order.", "At Au1 the isomer shift comes out as +1.51 mm/s.", "At Au2 the isomer shift comes out as +1.52 mm/s.", "By Löwdin's projections in the DFT code, Au1's d orbitals hold 9.68 electrons, and dxy + dx²−y² − (dxz + dyz)/2 − dz² is −0.07, with z along the axis of Vzz; Au2's d orbitals hold 9.66 electrons, and dxy + dx²−y² − (dxz + dyz)/2 − dz² is +0.05, with z along the axis of Vzz. These counts move charge from anions to cations, so they compare only between sites with like neighbours, and to about 0.03 electron. A positive imbalance makes Vzz more positive, but uneven p orbitals, which aren't counted, often outweigh it.", "The isomer shift is against a source in Pt, from the density at the nucleus by a straight line that is fitted to the measured shifts of 12 sites. It misses those by nearly a fifth of their range, so the shift isn't given as a value."]}, "run_times": {"this_property": ["r²SCAN single point with electric field gradients (7 atoms, 2,808 k-points): 3.4 min on 4 vCPUs (Intel Xeon).", "r²SCAN single point with electric field gradients on a coarser k-mesh as a check (7 atoms, 1,344 k-points): 54 s on 4 vCPUs (Intel Xeon).", "r²SCAN single point (7 atoms, 648 k-points): 32 s on 4 vCPUs (AMD EPYC).", "Together these used 19 vCPU-minutes."]}}